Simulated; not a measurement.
{"formula": "NaSr2LaTi4O12", "space_group": "P-42m", "property": "band gap", "method": {"name": "HSE06, without phonons or spin–orbit coupling, but for the values that name the coupling", "program": "dft", "known_error": "In our tests on 25 oxides of early transition metals to which it gave 2 to 4 eV, HSE06 missed the measured gap, mostly an edge of absorption, by 0.4 eV on average, and was usually too wide."}, "notes": ["Whether the gap is direct is left open, since the calculated cell is nearly 2 copies of a smaller one, whose bands it folds together."], "values": {"band_gap_eV": 3.39, "gap_type": null, "least_direct_gap_eV": null, "band_gap_with_spin_orbit_eV": 3.39}, "structure": {"cell": {"a": 5.478, "c": 7.826}, "sites": [["Na", "1a", 0, 0, 0], ["Sr", "1b", 0.5, 0.5, 0.5], ["Sr", "1c", 0, 0, 0.5], ["La", "1d", 0.5, 0.5, 0], ["Ti", "4m", 0, 0.5, 0.2479], ["O", "2e", 0.5, 0, 0], ["O", "2f", 0.5, 0, 0.5], ["O", "4n", 0.223, 0.223, 0.249], ["O", "4n", 0.2871, 0.2871, 0.7545]], "relaxed_in": "r²SCAN", "starting_structure": "a calculated one from the Materials Project"}, "ground_state": {"method": "r²SCAN", "program": "dft", "energy_above_hull_meV_per_atom": 14, "band_gap_eV": 2.28, "magnetic_order": "none"}, "notes_on_the_results": {"notes": ["Spin–orbit coupling doesn't change the gap in r²SCAN on this structure, and so is taken not to change HSE06's."]}, "run_times": {"this_property": ["HSE06 single point with band energies (20 atoms, 75 k-points, bands at 7 k-points): 43 s on 16 vCPUs (Intel Xeon).", "r²SCAN+SOC single point with band energies (20 atoms, 36 k-points, with a search for the band edges over many further k-points): 43 s on 16 vCPUs (Intel Xeon).", "Together these used 23 vCPU-minutes.", "Of these, the runs added for a study of the band edges with spin–orbit coupling (methods run: r²SCAN+SOC) used 11 vCPU-minutes.", "A calculation may also rest on runs that weren't added for it."]}}